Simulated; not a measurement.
{"formula": "TlPaSiO5", "space_group": "C2/c", "property": "band gap", "method": {"name": "HSE06, without phonons or spin–orbit coupling, but for the values that name the coupling", "program": "dft", "known_error": "In our three tests on gaps that end in an empty f level, HSE06 without spin–orbit coupling lay 0 to 1.1 eV above the measured optical gap."}, "notes": ["The change that spin–orbit coupling makes to the gap is from HSE06 made self-consistent with it.", "The remaining notes are on the crystal's structure and ground state.", "Few compounds of Pa have been made, so a missing competing phase is likelier than usual."], "values": {"band_gap_eV": 4.01, "gap_type": "direct", "valence_top_at": "Γ", "conduction_bottom_at": "Γ", "least_direct_gap_eV": 4.01, "band_gap_with_spin_orbit_eV": 3.88, "least_direct_gap_with_spin_orbit_eV": 3.88}, "structure": {"cell": {"a": 7.346, "b": 9.674, "c": 8.064, "beta": 116.4}, "sites": [["Tl", "4e", 0, 0.3359, 0.25], ["Pa", "4a", 0, 0, 0], ["Si", "4e", 0, 0.6896, 0.25], ["O", "4e", 0, 0.0637, 0.25], ["O", "8f", 0.0736, 0.2099, 0.6258], ["O", "8f", 0.1889, 0.4112, 0.8821]], "relaxed_in": "r²SCAN", "starting_structure": "a calculated one from the Alexandria database"}, "ground_state": {"method": "r²SCAN", "program": "dft", "energy_above_hull_meV_per_atom": 52, "band_gap_eV": 2.76, "band_gap_with_spin_orbit_eV": 2.64, "magnetic_order": "none"}, "run_times": {"this_property": ["HSE06 single point with band energies, 2 runs (16 atoms): 48 s (18 k-points, bands at 1 k-point) and 2.8 min (45 k-points, bands at 7 k-points) on 16 vCPUs (Intel Xeon).", "HSE06+SOC single point with band energies (16 atoms, 18 k-points, bands at 1 k-point): 3.7 min on 16 vCPUs (Intel Xeon).", "Together these used 1.9 vCPU-hours."]}}